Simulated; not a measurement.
{"material": "amorphous SiO₂/largely crystalline HfO₂ with an oxide layer of 50% Gd and 50% Sc, at 3.6×10¹⁴ cations/cm²", "family": "thinner and thicker dipole layers between amorphous silica and largely crystalline hafnia", "design": {"dopant": "Gd", "codopant": "Sc", "share": 50, "cations": 4}, "added_cations_1e14_per_cm2": {"Gd": 1.81, "Sc": 1.81}, "method": "Learned potentials made this structure. NEP89 quenched the two films, and PET-MAD relaxed them, and then, with every mass set to 25 u, melted the middle of the stack at 5000 K, held it at 3200 K for 4.5 ps, cooled it to 1400 K in 9 ps and then to 100 K, and relaxed it. r²SCAN in VASP at 420 eV (PAW, Γ point, dipole correction) then relaxed it for up to 12 steps, towards 0.12 eV/Å. Atoms tagged 0 stayed where the potentials put them, and those tagged 2 moved as one body. A threshold shift is the vacuum step of a blank, which is the same stack with a layer of HfO₂, less this stack's. The learned potential is poor for open 4f shells, so it melted Y in place of Gd, and only the DFT relaxation tells the two apart. There Gd is trivalent, with its 4f electrons held in the core, so their levels are left out of the gap. Our DFT code has no PAW file of Eu, Gd or Yb with 4f in the core, so VASP calculated these cells. The undoped ones are our DFT code's. The blank's layer has as many cations as this one. What HSE06 adds to the blank is taken from a blank with eight. No cell was tested for whether bonds still join the silica to the hafnia.", "check_against_measurements": "At this dose the method failed its check. With La, Al and Y, mean shifts from the blank were 0.165 V off, where predicting no shift gives 0.166, though the three came out in the measured order. From the stack with no layer, which wasn't the check's zero, they were 0.05 V off. The measured values were interpolated or scaled from other doses, and the other elements and quantities are unchecked at this one. Measured with Gd alone, in other stacks: about −0.35 V from a cap of unknown dose, though +0.11 V without the gate's silicon overlayer (Caraveo-Frescas et al., Applied Physics Letters, 2012). Measured with Sc alone, in other stacks: −0.05 V for a whole film of its oxide, with fixed charge taken out (Adachi et al., ECS Transactions 11(4), 157, 2007).", "limits": "There is no silicon channel, gate metal or fixed charge, and the layer was put at the interface by hand. The potentials have no explicit long-range electrostatics. PET-MAD's energies favour large dipoles more than r²SCAN's do, so it probably exaggerates differences between layers. The slab's free faces can set its gap. The melt's height is fixed by an assumed volume for each oxide, which the added thickness mostly repeats.", "note": "This is one small glass. Its step scatters from glass to glass by 0.6 to 1.2 V, depending on the layer, so only the mean of many is a prediction. A state's shares are of its weight inside VASP's PAW spheres, and another division would give other shares.", "zero_of_the_shifts": "The blank only adds HfO₂ to HfO₂, which should shift nothing, yet its vacuum step lies 0.21 ± 0.05 V from that of the stack with no layer, for an unknown cause. So the zero of these shifts is unsure by about that much, and those from the blank were mostly more negative than the measured ones. This layer's mean shift is negative from the blank and positive from the stack with no layer, so the calculation doesn't show which way it moves a threshold.", "threshold_shift_of_all_cells_V": {"mean": -0.132, "standard_error": 0.083, "cells": 128, "mean_from_the_stack_with_no_layer": 0.081}, "r2SCAN": {"vacuum_step_hafnia_less_silica_eV": -0.887, "slab_gap_eV": 4.435, "highest_filled_state_shares": {"O": 0.9, "Si": 0.0, "Hf": 0.07, "Sc": 0.01, "Gd": 0.03}, "lowest_empty_state_shares": {"O": 0.11, "Si": 0.0, "Hf": 0.49, "Sc": 0.36, "Gd": 0.03}, "threshold_shift_V": -0.995, "largest_force_left_eV_per_angstrom": 0.327, "dopants": {"Gd": {"effective_coordination_number": 4.74, "oxygen_bond_angstrom": 2.237, "share_of_its_oxygens_on_Si": 0.0, "share_of_its_oxygens_on_Hf": 1.0}, "Sc": {"effective_coordination_number": 4.65, "oxygen_bond_angstrom": 2.086, "share_of_its_oxygens_on_Si": 0.33, "share_of_its_oxygens_on_Hf": 0.67}}, "Si_O_Si_bridges": 45, "oxygens_on_one_Si": 6, "O_O_bonds": 0}, "structure_from_the_learned_potentials": {"cell_angstrom": [10.5, 10.5, 28.0], "elements": "O O Si O O O O Si O O O Si O O O Si O Si Si O O O O O O O Si O Si Si O O O Si O O Si O Si O Si O O O O Si O O Si O Si O O O O Si O O Si O O Si Si O O Si Si O Si Si O O O Hf O Hf O Hf Hf Hf Hf Hf O O O O O Hf O O O O O O O Hf O Hf O Hf O Hf O O Hf O Hf O Hf O O O Hf O O O O Hf O O O O O Hf O Hf Hf O O O Hf O Hf O O O O Hf O Hf O O O O O O O O Sc Gd Sc O O Gd", "tags": "0111011001111001111101001101100101010000011001100000110001111011000011011112221212222212111212112221222111221211112221221212112112111111222221211111111111", "positions_angstrom": [[8.967, 6.445, 8.394], [2.274, 9.978, 16.88], [1.52, 3.064, 11.865], [4.876, 6.646, 10.075], [9.405, 0.626, 8.281], [8.882, 2.937, 12.238], [9.234, 4.943, 10.543], [9.169, 3.607, 6.526], [5.308, 5.463, 5.567], [5.127, 2.951, 13.934], [7.641, 9.278, 12.548], [6.626, 8.602, 11.518], [3.247, 6.606, 12.416], [7.286, 8.563, 8.158], [1.901, 3.538, 7.807], [9.527, 1.445, 12.298], [9.091, 0.677, 10.92], [2.05, 4.324, 9.167], [9.876, 10.428, 9.692], [2.965, 9.314, 9.88], [4.008, 9.13, 7.647], [3.623, 4.666, 9.33], [6.119, 5.39, 7.999], [0.86, 5.498, 9.068], [3.287, 0.654, 11.536], [6.468, 0.683, 14.099], [3.455, 10.267, 8.643], [7.389, 2.868, 15.329], [2.151, 10.015, 11.109], [6.698, 5.622, 6.448], [3.082, 10.198, 5.485], [0.891, 0.087, 10.242], [2.336, 0.606, 7.819], [7.726, 10.139, 13.905], [7.866, 4.524, 6.1], [0.698, 1.734, 12.399], [9.377, 0.523, 6.654], [7.292, 7.122, 6.092], [1.704, 3.716, 6.205], [3.676, 7.601, 5.352], [1.979, 0.696, 6.224], [1.821, 9.284, 12.495], [5.712, 7.491, 12.271], [3.804, 6.419, 7.531], [4.608, 0.813, 9.165], [4.65, 3.309, 12.437], [5.705, 9.913, 11.055], [8.884, 2.026, 6.201], [8.414, 7.812, 9.069], [9.402, 3.874, 8.111], [4.685, 5.792, 8.723], [0.396, 0.261, 6.076], [2.95, 3.307, 12.658], [1.718, 3.184, 10.286], [2.661, 4.949, 5.642], [9.754, 5.168, 9.016], [0.123, 4.007, 5.843], [1.137, 6.127, 14.513], [6.08, 2.037, 14.918], [5.088, 4.798, 11.998], [7.543, 7.756, 10.456], [7.172, 8.71, 6.524], [9.465, 4.45, 12.075], [5.232, 2.197, 11.396], [8.358, 9.813, 6.155], [4.127, 9.036, 6.031], [3.829, 6.07, 5.949], [2.122, 2.226, 5.648], [4.663, 6.38, 11.702], [4.785, 0.735, 10.81], [5.762, 9.239, 5.858], [9.64, 8.831, 9.424], [2.362, 4.638, 16.762], [7.47, 3.216, 17.301], [5.646, 9.628, 16.93], [3.882, 9.417, 21.114], [0.381, 5.536, 22.594], [2.129, 1.58, 22.217], [3.958, 8.321, 16.973], [7.378, 4.173, 21.124], [5.65, 5.787, 18.428], [2.131, 6.832, 22.222], [9.12, 5.583, 20.642], [7.382, 7.98, 22.648], [9.118, 0.332, 20.63], [0.38, 7.978, 22.644], [3.916, 9.575, 18.926], [0.38, 4.17, 21.119], [0.35, 7.099, 18.646], [7.312, 9.614, 18.947], [7.175, 1.652, 18.564], [5.633, 8.302, 20.833], [7.471, 6.956, 18.432], [2.129, 5.582, 20.638], [3.522, 8.708, 14.931], [9.79, 5.602, 15.002], [7.378, 2.728, 22.646], [7.38, 9.419, 21.114], [9.127, 3.056, 20.83], [9.208, 5.92, 18.492], [9.129, 8.302, 20.83], [0.379, 9.418, 21.115], [7.375, 0.286, 22.588], [9.28, 1.926, 17.381], [7.295, 8.43, 16.936], [9.11, 9.498, 17.165], [9.126, 1.582, 22.216], [5.628, 3.056, 20.832], [0.438, 8.522, 16.952], [5.632, 5.584, 20.64], [8.922, 5.438, 13.22], [0.428, 9.999, 18.881], [2.32, 0.434, 18.621], [5.275, 1.762, 16.336], [3.882, 0.283, 22.587], [2.132, 3.053, 20.827], [0.38, 2.726, 22.639], [8.965, 0.375, 18.548], [5.627, 0.333, 20.628], [3.881, 7.977, 22.644], [8.989, 4.635, 16.854], [2.13, 8.303, 20.83], [0.374, 4.534, 18.926], [5.632, 6.832, 22.226], [5.591, 4.208, 17.158], [3.758, 3.06, 17.259], [5.628, 1.578, 22.217], [9.452, 7.055, 16.433], [3.771, 4.412, 18.961], [0.372, 0.285, 22.587], [5.623, 0.4, 18.471], [0.204, 3.806, 15.004], [2.17, 5.896, 18.464], [0.608, 4.331, 12.305], [3.951, 6.925, 18.618], [1.882, 2.206, 18.041], [7.377, 5.536, 22.604], [9.129, 6.833, 22.226], [3.877, 2.725, 22.646], [3.88, 4.169, 21.121], [2.127, 0.33, 20.634], [2.64, 2.398, 15.479], [3.88, 5.535, 22.596], [7.7, 9.067, 15.082], [9.065, 0.597, 13.599], [7.455, 4.466, 18.991], [5.622, 7.098, 16.728], [0.782, 8.978, 15.022], [2.081, 4.199, 14.687], [0.371, 3.265, 17.102], [2.204, 7.692, 13.765], [4.102, 1.647, 18.68], [2.15, 7.333, 16.946], [2.256, 0.033, 14.756]]}, "structure_after_r2SCAN": {"cell_angstrom": [10.5, 10.5, 28.0], "elements": "O O Si O O O O Si O O O Si O O O Si O Si Si O O O O O O O Si O Si Si O O O Si O O Si O Si O Si O O O O Si O O Si O Si O O O O Si O O Si O O Si Si O O Si Si O Si Si O O O Hf O Hf O Hf Hf Hf Hf Hf O O O O O Hf O O O O O O O Hf O Hf O Hf O Hf O O Hf O Hf O Hf O O O Hf O O O O Hf O O O O O Hf O Hf Hf O O O Hf O Hf O O O O Hf O Hf O O O O O O O O Sc Gd Sc O O Gd", "tags": "0111011001111001111101001101100101010000011001100000110001111011000011011112221212222212111212112221222111221211112221221212112112111111222221211111111111", "positions_angstrom": [[8.967, 6.445, 8.394], [2.672, 10.257, 16.7], [1.638, 3.102, 11.816], [4.837, 6.631, 10.108], [9.405, 0.626, 8.281], [9.025, 3.02, 12.306], [9.241, 4.944, 10.53], [9.169, 3.607, 6.526], [5.308, 5.463, 5.567], [5.325, 2.938, 13.816], [7.747, 9.31, 12.411], [6.663, 8.588, 11.488], [3.412, 6.383, 12.64], [7.286, 8.563, 8.158], [1.901, 3.538, 7.807], [9.654, 1.524, 12.279], [9.17, 0.812, 10.887], [2.055, 4.327, 9.159], [9.894, 10.458, 9.695], [2.99, 9.312, 9.868], [4.008, 9.13, 7.647], [3.632, 4.656, 9.31], [6.119, 5.39, 7.999], [0.86, 5.498, 9.068], [3.348, 0.663, 11.53], [6.637, 0.653, 14.033], [3.455, 10.267, 8.643], [7.615, 2.823, 15.218], [2.195, 10.033, 11.083], [6.698, 5.622, 6.448], [3.082, 10.198, 5.485], [0.92, 0.081, 10.235], [2.336, 0.606, 7.819], [7.903, 10.128, 13.789], [7.866, 4.524, 6.1], [0.826, 1.788, 12.387], [9.377, 0.523, 6.654], [7.292, 7.122, 6.092], [1.704, 3.716, 6.205], [3.676, 7.601, 5.352], [1.979, 0.696, 6.224], [1.941, 9.254, 12.431], [5.744, 7.516, 12.288], [3.804, 6.419, 7.531], [4.608, 0.813, 9.165], [4.812, 3.304, 12.34], [5.734, 9.881, 11.009], [8.884, 2.026, 6.201], [8.414, 7.812, 9.069], [9.402, 3.874, 8.111], [4.685, 5.792, 8.723], [0.396, 0.261, 6.076], [3.115, 3.337, 12.525], [1.762, 3.136, 10.229], [2.661, 4.949, 5.642], [9.754, 5.168, 9.016], [0.123, 4.007, 5.843], [1.316, 6.422, 14.442], [6.279, 2.041, 14.809], [5.297, 4.774, 11.909], [7.52, 7.688, 10.426], [7.172, 8.71, 6.524], [9.596, 4.526, 12.054], [5.36, 2.159, 11.328], [8.358, 9.813, 6.155], [4.127, 9.036, 6.031], [3.829, 6.07, 5.949], [2.122, 2.226, 5.648], [4.76, 6.332, 11.748], [4.842, 0.716, 10.785], [5.762, 9.239, 5.858], [9.605, 8.861, 9.47], [2.771, 4.948, 16.537], [7.88, 3.425, 17.114], [6.052, 9.813, 16.756], [4.27, 9.657, 20.879], [0.769, 5.776, 22.359], [2.517, 1.82, 21.983], [4.355, 8.565, 16.799], [7.766, 4.413, 20.889], [6.002, 5.976, 18.213], [2.519, 7.072, 21.987], [9.508, 5.823, 20.408], [7.77, 8.22, 22.414], [9.506, 0.572, 20.396], [0.768, 8.218, 22.41], [4.29, 9.816, 18.711], [0.768, 4.41, 20.885], [0.739, 7.343, 18.466], [7.695, 9.845, 18.743], [7.528, 1.852, 18.294], [6.021, 8.542, 20.598], [7.83, 7.144, 18.29], [2.517, 5.822, 20.404], [3.919, 9.0, 14.781], [10.002, 5.862, 14.871], [7.766, 2.968, 22.412], [7.768, 9.659, 20.88], [9.515, 3.296, 20.596], [9.593, 6.142, 18.292], [9.517, 8.542, 20.595], [0.767, 9.658, 20.881], [7.762, 0.526, 22.354], [9.674, 2.191, 17.242], [7.685, 8.61, 16.835], [9.458, 9.782, 16.916], [9.514, 1.822, 21.982], [6.016, 3.296, 20.598], [0.794, 8.78, 16.835], [6.019, 5.824, 20.406], [9.09, 5.6, 13.134], [0.8, 10.227, 18.644], [2.712, 0.705, 18.419], [5.395, 1.826, 16.175], [4.27, 0.523, 22.352], [2.52, 3.293, 20.593], [0.768, 2.966, 22.405], [9.321, 0.611, 18.334], [6.015, 0.573, 20.394], [4.268, 8.217, 22.41], [9.318, 4.859, 16.627], [2.518, 8.543, 20.595], [0.743, 4.788, 18.682], [6.02, 7.072, 21.992], [5.977, 4.359, 16.961], [4.09, 3.3, 17.076], [6.016, 1.818, 21.982], [9.773, 7.298, 16.365], [4.164, 4.662, 18.736], [0.76, 0.525, 22.352], [5.966, 0.631, 18.254], [0.489, 4.124, 14.751], [2.543, 6.16, 18.242], [0.756, 4.42, 12.166], [4.318, 7.155, 18.407], [2.28, 2.493, 17.914], [7.765, 5.776, 22.37], [9.517, 7.073, 21.991], [4.265, 2.965, 22.412], [4.268, 4.409, 20.886], [2.515, 0.57, 20.4], [2.819, 2.719, 15.327], [4.268, 5.775, 22.361], [8.0, 9.011, 14.912], [9.217, 0.604, 13.529], [7.841, 4.668, 18.777], [5.994, 7.292, 16.572], [1.144, 9.248, 14.929], [2.382, 4.594, 14.423], [0.801, 3.485, 16.82], [2.496, 7.911, 13.824], [4.472, 1.896, 18.524], [2.522, 7.615, 16.732], [2.618, 0.336, 14.588]]}, "run_times": ["melt and quench of 2 cells with the learned potential PET-MAD, 64 runs (154 atoms): 2,725 to 5,747 s each on 4 vCPUs (AMD EPYC, Intel Xeon).", "r²SCAN relaxation in VASP, 128 runs (154 atoms): 889 to 4,118 s each on 16 vCPUs (AMD EPYC, Intel Xeon).", "HSE06 single point in VASP, 4 runs (154 atoms): 1,072 to 1,148 s each on 16 vCPUs (AMD EPYC, Intel Xeon)."]}